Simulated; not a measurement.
{"formula": "La4Cd2TlIn", "space_group": "R-3m", "property": "relaxed structure and formation energy", "method": {"name": "r²SCAN", "program": "our DFT code", "known_error": "On alloys and other crystals with few anions or none in our tests, it missed measured formation enthalpies by 0.05 eV per atom and volumes by 1.5% on average. Its competing phases and elements may have used any of our builds. Put on one zero, their energies agreed within 0.13 meV per atom in nine of ten, but about one magnetic run in fifty ended in another state."}, "notes": ["A learned potential took the relaxation's first steps, and DFT finished it. No distortion of lower symmetry was looked for, except any that an order of spins or orbitals brings, so the crystal may be unstable against one.", "The values with spin–orbit coupling rest on a further run, with no atom moved and the spins started along c. All the others leave it out. In our tests on six compounds, our DFT code and VASP differed by 0.01 eV per atom on average in the coupling's effect on the formation energy.", "The hull is built from a list of measured and predicted phases of these elements, in the same method. Most of those were relaxed by a learned potential and then loosely by DFT, which in a few left the potential's cell as it was.", "Without spin–orbit coupling, which lowers free atoms of Tl, Pb, Bi and Po, the cohesive energy is too high.", "The states at the Fermi level are averaged over about 0.1 eV.", "A label such as La1 counts that element's sites, in the structure's order.", "Our list of phases has no other structure of this formula, so none was compared."], "caution": "Some of these results are doubtful; see the notes after them.", "values": {"formation_energy_eV_per_atom": -0.5, "energy_above_hull_meV_per_atom": 0, "cohesive_energy_eV_per_atom": 3.29, "band_gap_eV": 0.0, "states_at_fermi_level_per_eV_per_atom": 0.52, "unenhanced_sommerfeld_coefficient_mJ_per_K2_per_mol_of_atoms": 1.23, "density_g_per_cm3": 7.39, "volume_Å3_per_atom": 30.9, "magnetic_order": "ferromagnetic", "kind_of_order_is_decided_in_this_method": true, "net_moment_μB_per_formula_unit": 1.79, "formation_energy_with_spin_orbit_eV_per_atom": -0.516, "band_gap_with_spin_orbit_eV": 0.0, "states_at_fermi_level_with_spin_orbit_per_eV_per_atom": 0.55, "dimensions_of_bonding": 3, "is_polar": false, "nearest_neighbours_Å": {"La–Cd": 3.41, "La–In": 3.42, "La–Tl": 3.42}, "neighbours": {"La1": "4 Cd (1 at 3.41 and 3 at 3.42 Å), 1 Tl at 3.42 Å, 3 In at 3.42 Å and 6 La (3 at 3.95 and 3 at 3.96 Å)", "La2": "3 Tl at 3.42 Å, 1 In at 3.43 Å, 4 Cd (3 at 3.43 and 1 at 3.44 Å) and 6 La at 3.95 Å", "Cd": "8 La at 3.41 to 3.44 Å", "Tl": "8 La at 3.42 Å [cube]", "In": "8 La (6 at 3.42 and 2 at 3.43 Å) [cube]"}, "shortest_distances_of_other_pairs_Å": {"Cd–In": 3.94, "Cd–Tl": 3.97}, "lowest_mixture_of_other_formulas": [{"formula": "La2CdIn", "space_group": "Fm-3m", "share_of_atoms": 0.5, "formation_energy_eV_per_atom": -0.525, "structure_is_from": "the Materials Project"}, {"formula": "La2CdTl", "space_group": "Fm-3m", "share_of_atoms": 0.5, "formation_energy_eV_per_atom": -0.474, "structure_is_from": "the Materials Project"}], "energy_above_that_mixture_meV_per_atom": 0}, "structure": {"cell": {"a": 5.591, "c": 27.398}, "sites": [["La", "6c", 0, 0, 0.1249], ["La", "6c", 0, 0, 0.3749], ["Cd", "6c", 0, 0, 0.2492], ["Tl", "3a", 0, 0, 0], ["In", "3b", 0, 0, 0.5]], "relaxed_in": "r²SCAN", "before_relaxation": {"source": "a calculated one from the Alexandria database", "space_group": "R-3m", "cell": {"a": 5.595, "c": 27.418}, "sites": [["La", "6c", 0, 0, 0.1253], ["La", "6c", 0, 0, 0.3754], ["Cd", "6c", 0, 0, 0.2493], ["Tl", "3a", 0, 0, 0], ["In", "3b", 0, 0, 0.5]]}}, "notes_on_the_results": {"notes": ["The formation energy is relative to double hcp La, hcp Cd, hcp Tl and tetragonal In.", "DFT often gives a metal weak moments that the real one lacks, so this one's may not be real."]}, "run_times": {"relaxation_and_ground_state": ["The learned potential PET-MAD, first guess at the structure, which DFT may not use (8 atoms): 9 s on 4 vCPUs (AMD EPYC).", "Our DFT code, r²SCAN single point, 7 runs (8 atoms): from 19 s (196 k-points, light settings) to 2.4 min (196 k-points, spin-polarised, light settings) on 4 vCPUs (Intel Xeon), summing to 5.6 min.", "Our DFT code, r²SCAN single point, 14 runs (spin-polarised): from 12 s (16 atoms, 98 k-points, light settings) to 53 s (16 atoms, 196 k-points) on 16 vCPUs, summing to 6.2 min.", "Our DFT code, r²SCAN relaxation (8 atoms, 196 k-points, spin-polarised, 4 steps): 20 s on 16 vCPUs (Intel Xeon).", "Our DFT code, r²SCAN single point with band energies (8 atoms, 392 k-points, bands at 98 k-points, spin-polarised): 26 s on 16 vCPUs (Intel Xeon).", "Our DFT code, r²SCAN single point with density of states (8 atoms, 108 k-points, 864-point k-mesh for the density of states, spin-polarised): 21 s on 16 vCPUs (Intel Xeon).", "Our DFT code, r²SCAN+SOC single point with density of states (8 atoms, 108 k-points, 864-point k-mesh for the density of states): 2.1 min on 16 vCPUs (Intel Xeon).", "Together these used 2.9 vCPU-hours."]}}